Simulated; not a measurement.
{"formula": "C38H20F12N4O4Pd2", "space_group": "P-1", "property": "relaxed structure and formation energy", "method": {"name": "r²SCAN+rVV10", "program": "dft", "known_error": "On molecular and organic crystals with hydrogen in our tests, none with a Hubbard U, it put 14 formation energies 0.1 eV per atom below their measured enthalpies, and made volumes 5% too small, on average. Its competing phases and elements may have used any of our builds. Put on one zero, their energies agreed within 0.13 meV per atom in nine of ten, but about one magnetic run in fifty ended in another state."}, "notes": ["The hull is built from a list of measured and predicted phases of these elements, in the same method. Most of those were relaxed by a learned potential and then loosely by DFT, which in a few left the potential's cell as it was.", "In our tests the cohesive energies of 22 transition metals missed by 0.4 eV per atom on average, and a compound carries its elements' errors in proportion.", "The formation energy leaves out zero-point energy, which matters with so much hydrogen.", "The cohesive energy is relative to free atoms, and not to free molecules.", "An organic compound can lie far above the hull and still keep, since its bonds change only over high barriers.", "The groups are judged by their atoms' distances, and leave out bonds to metals.", "A label such as N1 counts that element's sites, in the structure's order.", "The formation energy is relative to N₂ molecules, H₂ molecules, fcc Pd (ferromagnetic in r²SCAN+rVV10, unlike the real metal; the moments lower that metal by about 10 meV per Pd atom), graphite, O₂ molecules and F₂ molecules.", "Our list of phases has no other structure of this formula, so none was compared."], "caution": "Some of these results are doubtful; see the notes after them.", "values": {"formation_energy_eV_per_atom": -0.394, "energy_above_hull_meV_per_atom": 314, "cohesive_energy_eV_per_atom": 5.27, "band_gap_eV": 0.63, "gap_is_direct": true, "least_direct_gap_eV": 0.63, "density_g_per_cm3": 2.06, "volume_Å3_per_atom": 10.47, "magnetic_order": "none", "covalent_groups_of_non_metals_per_formula_unit": {"C28H18N4": 1, "C5HF6O2": 2}, "dimensions_of_bonding": 0, "is_polar": false, "nearest_neighbours_Å": {"H–C": 1.08, "C–O": 1.26, "N–C": 1.32, "C–F": 1.33, "C–C": 1.38, "N–Pd": 2.0}, "neighbours": {"N1 and N2": "2 C at 1.32 to 1.42 Å (107 to 119° apart) and 1 Pd at 2.00 Å", "H1, H2, H3, H4, H5, H6, H7, H8, H9 and H10": "1 C at 1.08 to 1.09 Å", "Pd": "2 N at 2.00 Å and 2 O at 2.03 and 2.04 Å [PdN₂O₂ square]", "C1, C3, C8, C9, C12, C14, C16, C17, C18 and C19": "1 H at 1.08 to 1.09 Å and 2 C at 1.38 to 1.40 Å (C–C–C 119 to 122°)", "C2 and C13": "3 F at 1.33 to 1.35 Å and 1 C at 1.53 to 1.54 Å", "C4, C5, C7 and C15": "1 N at 1.32 to 1.42 Å and 2 C at 1.38 to 1.46 Å", "C6 and C10": "1 O at 1.26 Å and 2 C at 1.39 to 1.54 Å", "C11": "3 C (1 at 1.40, 1 at 1.42 and 1 at 1.45 Å)", "O1 and O2": "1 C at 1.26 Å and 1 Pd at 2.03 to 2.04 Å (C–O–Pd 125°)", "F1, F2, F3, F4, F5 and F6": "1 C at 1.33 to 1.35 Å"}, "lowest_mixture_of_other_formulas": [{"formula": "C", "share_of_atoms": 0.448}, {"formula": "NH4(HF)3F", "space_group": "R3c", "share_of_atoms": 0.429, "formation_energy_eV_per_atom": -1.365, "structure_is_from": "the Materials Project"}, {"formula": "CO2", "space_group": "Pa-3", "share_of_atoms": 0.075, "formation_energy_eV_per_atom": -1.384, "structure_is_from": "the Materials Project"}, {"formula": "Pd", "share_of_atoms": 0.025}, {"formula": "N2", "space_group": "P4_2/mnm", "share_of_atoms": 0.014, "formation_energy_eV_per_atom": -0.047, "structure_is_from": "the Materials Project"}, {"formula": "CF4", "space_group": "C2/c", "share_of_atoms": 0.009, "formation_energy_eV_per_atom": -2.036, "structure_is_from": "the Materials Project"}], "energy_above_that_mixture_meV_per_atom": 314}, "structure": {"cell": {"a": 5.173, "b": 10.672, "c": 15.809, "alpha": 79.49, "beta": 88.18, "gamma": 77.45}, "sites": [["N", "2i", 0.0566, 0.1969, 0.376], ["N", "2i", 0.211, 0.0152, 0.5878], ["H", "2i", 0.1501, 0.3565, 0.6833], ["H", "2i", 0.2305, 0.5691, 0.6092], ["H", "2i", 0.1811, 0.7713, 0.3288], ["H", "2i", 0.2323, 0.6507, 0.2172], ["H", "2i", 0.2368, 0.88, 0.9732], ["H", "2i", 0.2888, 0.6003, 0.4581], ["H", "2i", 0.3897, 0.3818, 0.4342], ["H", "2i", 0.4376, 0.2323, 0.2656], ["H", "2i", 0.4049, 0.9548, 0.3001], ["H", "2i", 0.5275, 0.4453, 0.1928], ["Pd", "2i", 0.1085, 0.9043, 0.6937], ["C", "2i", 0.0183, 0.4459, 0.6943], ["C", "2i", 0.0434, 0.6753, 0.9456], ["C", "2i", 0.0654, 0.5651, 0.6526], ["C", "2i", 0.0811, 0.0381, 0.511], ["C", "2i", 0.1017, 0.3196, 0.3333], ["C", "2i", 0.1016, 0.7892, 0.8783], ["C", "2i", 0.1329, 0.1558, 0.4568], ["C", "2i", 0.1951, 0.558, 0.2501], ["C", "2i", 0.1992, 0.8872, 0.9056], ["C", "2i", 0.2405, 0.9961, 0.8481], ["C", "2i", 0.3001, 0.2056, 0.5082], ["C", "2i", 0.3124, 0.3235, 0.2766], ["C", "2i", 0.3458, 0.1009, 0.8828], ["C", "2i", 0.3331, 0.7759, 0.373], ["C", "2i", 0.3511, 0.1125, 0.5857], ["C", "2i", 0.3608, 0.4426, 0.2358], ["C", "2i", 0.3915, 0.6801, 0.447], ["C", "2i", 0.4283, 0.3101, 0.4927], ["C", "2i", 0.4591, 0.8796, 0.3561], ["O", "2i", 0.0452, 0.7799, 0.8032], ["O", "2i", 0.2112, 0.0225, 0.7675], ["F", "2i", 0.1316, 0.675, 0.0243], ["F", "2i", 0.1564, 0.5609, 0.9232], ["F", "2i", 0.219, 0.3176, 0.0501], ["F", "2i", 0.2426, 0.22, 0.8404], ["F", "2i", 0.2962, 0.099, 0.9666], ["F", "2i", 0.3883, 0.9196, 0.1272]], "relaxed_in": "r²SCAN+rVV10", "before_relaxation": {"source": "a measured one from the Crystallography Open Database", "space_group": "P-1", "cell": {"a": 5.332, "b": 10.701, "c": 16, "alpha": 80.17, "beta": 88.83, "gamma": 77.28}, "sites": [["N", "2i", 0.0485, 0.1962, 0.3795], ["N", "2i", 0.2124, 0.0139, 0.587], ["H", "2i", 0.1426, 0.3696, 0.6817], ["H", "2i", 0.2149, 0.5676, 0.6138], ["H", "2i", 0.2179, 0.7717, 0.335], ["H", "2i", 0.2206, 0.6364, 0.231], ["H", "2i", 0.2364, 0.8812, 0.9601], ["H", "2i", 0.316, 0.6138, 0.4566], ["H", "2i", 0.3846, 0.372, 0.4435], ["H", "2i", 0.4079, 0.2419, 0.2735], ["H", "2i", 0.4078, 0.9491, 0.3102], ["H", "2i", 0.4937, 0.4407, 0.208], ["Pd", "2i", 0.119, 0.9036, 0.6909], ["C", "2i", 0.0287, 0.4483, 0.6898], ["C", "2i", 0.0625, 0.6757, 0.9383], ["C", "2i", 0.0725, 0.5655, 0.6503], ["C", "2i", 0.0818, 0.0374, 0.5112], ["C", "2i", 0.0887, 0.3192, 0.337], ["C", "2i", 0.1117, 0.7904, 0.8718], ["C", "2i", 0.1292, 0.1537, 0.4572], ["C", "2i", 0.1868, 0.5554, 0.2573], ["C", "2i", 0.2034, 0.888, 0.9012], ["C", "2i", 0.2468, 0.9954, 0.8444], ["C", "2i", 0.2964, 0.2028, 0.5083], ["C", "2i", 0.2996, 0.3212, 0.2831], ["C", "2i", 0.341, 0.1013, 0.8806], ["C", "2i", 0.3415, 0.7796, 0.3745], ["C", "2i", 0.3489, 0.1109, 0.584], ["C", "2i", 0.3497, 0.4391, 0.2438], ["C", "2i", 0.4002, 0.6844, 0.4477], ["C", "2i", 0.4223, 0.3081, 0.4933], ["C", "2i", 0.4564, 0.8831, 0.3584], ["O", "2i", 0.0598, 0.7794, 0.7987], ["O", "2i", 0.2228, 0.019, 0.7653], ["F", "2i", 0.1424, 0.676, 0.0157], ["F", "2i", 0.1712, 0.5636, 0.9158], ["F", "2i", 0.1921, 0.3195, 0.0586], ["F", "2i", 0.2398, 0.2183, 0.8399], ["F", "2i", 0.2949, 0.0991, 0.9624], ["F", "2i", 0.4006, 0.9175, 0.1285]]}}, "measured": ["Measured at 90 K: a = 5.332 Å, b = 10.701 Å, c = 16.000 Å, α = 80.17°, β = 88.83° and γ = 77.28° (Oakley et al., Chemical communications (Cambridge, England), 2010; COD 7112861). The relaxed volume is 4.5% smaller. In the measured cell, the relaxed fractional coordinates put every atom but H within 0.20 Å of its measured place, and every H within 0.31 Å. A measured place of H is often rough, above all where it was found with X-rays, which hardly see H and put it too near the atom that it is bonded to."], "notes_on_the_results": {"notes": ["DFT reaches this structure both by itself and after a learned potential has taken the relaxation's first steps. No distortion of lower symmetry was looked for, except any that an order of spins or orbitals brings, so the crystal may be unstable against one.", "With a gap as narrow as this crystal's, r²SCAN+rVV10 can put the wrong valley lowest, as it does in Ge.", "The strongest bonds, judged by their lengths, form separate Pd₂C₃₈O₄N₄H₂₀F₁₂ groups, and the shortest contact between those is H–H at 2.20 Å. Between atoms other than H it is F–F at 2.72 Å.", "No moments survive from a start with parallel spins.", "The band gap is direct, at the zone-boundary point k = (0.5, 0, 0). The conduction bands are as low at the zone-boundary point k = (0.5, 0.5, 0), to within 0.01 eV. Here k is in the reciprocal axes of the conventional cell.", "In our tests on crystals of molecules, so narrow a gap in r²SCAN+rVV10 was typically 25 to 40% narrower than HSE06's."]}, "run_times": {"relaxation_and_ground_state": ["The learned potential PET-MAD, first guess at the structure, which DFT may not use (80 atoms): 69 s on 4 vCPUs (AMD EPYC).", "r²SCAN+rVV10 single point, 4 runs (80 atoms): from 23 s (12 k-points, spin-polarised) to 92 s (64 k-points) on 16 vCPUs (Intel Xeon), summing to 3.8 min.", "r²SCAN+rVV10 relaxation, 4 runs (80 atoms): from 25 s (56 k-points, 2 steps) to 1.9 min (24 k-points, 17 steps) on 16 vCPUs, summing to 3.7 min.", "r²SCAN+rVV10 single point with band energies, 3 runs (80 atoms, 32 k-points): from 49 s (bands at 15 k-points) to 95 s (bands at 141 k-points) on 16 vCPUs (Intel Xeon), summing to 3.3 min.", "Together these used 2.9 vCPU-hours."]}}